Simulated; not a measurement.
{"molecule": "MoCl5(SH)", "what": "The cross section and rate for the ionisation of pentachloro(sulfanyl)molybdenum by electrons, with its polarisability, in the gas", "formula": "HCl5MoS", "ligands": {"SH": "sulfanyl"}, "about": "Each species is calculated as one molecule in vacuum, in its lowest form found. Molecules are chosen to fill series, and some have never been made.", "series": ["The ions of MoCl5X, in the gas"], "method": {"structure": "The lowest form found of the neutral, a singlet, from starts that the learned potential OrbMol-v2 proposed. It was relaxed in ωB97X-D3(BJ), in PySCF.", "cross_section": "The binary-encounter-Bethe (BEB) model of Kim and Rudd (Phys. Rev. A 50, 3954), a formula with no fitted constant, on the binding and kinetic energies of Hartree–Fock orbitals from PySCF 2.15.1. Those are in def2-TZVP. The level with the largest share (93%) of the orbital that ωB97X-D3(BJ)'s ion lacks is moved to ωB97M-V's vertical ionisation energy, as is any that lies above that, and the others keep Hartree–Fock's energies, which are often too deep. The rates depend strongly on those levels, so they're rougher than the peak. It's the total over all the ions that a collision gives, but leaves out excitation followed by autoionisation. Orbitals of like energies are listed together. Atoms beyond Ne have that basis uncontracted, and SBKJC core potentials, after Huo and Kim (Chem. Phys. Lett. 319, 576). Ionisation from those cores is left out.", "on_G₀W₀'s_levels": "The same sum, on ωB97X-D3(BJ)'s orbitals in that basis, with their binding energies from PySCF's G₀W₀ (density-fitted, by analytic continuation), and with no level moved. Each estimates a band of the photoelectron spectrum, without spin–orbit coupling, though beyond about 20 eV a real band often breaks up into satellites. Levels that DFT puts deeper than 40 eV only keep DFT's energies, and are marked so. A level's make-up is Löwdin's, in the free atoms' orbitals.", "dipole_and_polarisability": "ωB97M-V without its VV10 term, in PySCF, with all electrons in x2c-TZVPPall and diffuse functions. The polarisability is the electronic part alone, from the dipole in small static fields."}, "checks_against_measurements": ["On 1 measured peak cross section of a transition metal's compound, BEB on Hartree–Fock's levels is off by 0.30 Å² (2.0%), but that is too few to judge. BEB on G₀W₀'s levels is off by 9.7%.", "The rates, and the cross sections away from the peak, aren't checked.", "On 23 measured first photoelectron bands of transition metals' compounds (mostly closed shells), G₀W₀ is off by a mean of 0.25 eV (2.6%) and at most 0.7 eV, which passes the limit of 5% that was set beforehand. Their deeper levels aren't checked.", "On 16 measured polarisabilities (of hydrides, halides, three metallocenes and OsO4), ωB97M-V is off by a mean of 0.31 Å³ (3.6%), which passes the limit of 6% that was set beforehand, as do its trends. It had no case like this one, so this counts as unchecked."], "vertical_ionisation_energy_eV": {"ωB97M-V": 10.22, "PBE0-D3(BJ)": 10.02, "r²SCAN-D4": 9.86, "B2GP-PLYP-D3(BJ)": 10.15, "CCSD(T)": 10.22}, "Hartree–Fock_orbitals_[binding_eV,kinetic_eV,electrons]": [[11.2, 23.2, 2, "moved to the ionisation energy"], [12.0, 26.3, 6], [12.3, 26.1, 2], [12.7, 25.0, 2], [13.0, 25.7, 4], [13.7, 24.8, 2], [14.5, 22.8, 6], [15.7, 25.0, 2], [16.0, 22.5, 2], [16.1, 25.3, 2], [16.6, 28.6, 2], [16.9, 32.1, 2], [17.6, 22.0, 2], [27.3, 13.8, 2], [29.8, 16.2, 6], [30.2, 16.2, 2], [30.9, 13.8, 2], [57.1, 51.0, 6], [89.0, 33.5, 2]], "BEB_cross_section_Å²": {"12 eV": 0.275, "15 eV": 2.49, "20 eV": 7.9, "30 eV": 15.2, "50 eV": 21.2, "70 eV": 22.3, "100 eV": 21.5, "200 eV": 16.8, "500 eV": 9.73, "1000 eV": 5.86}, "its_peak": {"eV": 72, "Å²": 22.3}, "BEB_rate_coefficient_for_Maxwellian_electrons_m³_per_s": {"kT = 2 eV": {"value": 3.6e-16, "with_the_methods'_highest_and_lowest_ionisation_energies": [3.6e-16, 3.9e-16]}, "kT = 3 eV": {"value": 3.6e-15, "with_the_methods'_highest_and_lowest_ionisation_energies": [3.6e-15, 3.7e-15]}, "kT = 5 eV": {"value": 2.7e-14, "with_the_methods'_highest_and_lowest_ionisation_energies": [2.7e-14, 2.7e-14]}, "kT = 10 eV": {"value": 1.5e-13, "with_the_methods'_highest_and_lowest_ionisation_energies": [1.5e-13, 1.5e-13]}}, "on_G₀W₀'s_levels": {"G₀W₀_levels_[binding_eV,kinetic_eV,electrons,make-up]": [[10.4, 24.7, 2, "49% Cl 3p, 47% S 3p"], [10.9, 26.2, 4, "88% Cl 3p"], [11.1, 26.5, 4, "82% Cl 3p"], [11.5, 25.3, 2, "97% Cl 3p"], [11.8, 25.6, 4, "94% Cl 3p"], [12.5, 25.6, 2, "52% Cl 3p, 25% S 3p"], [13.1, 23.2, 6, "88% Cl 3p"], [14.1, 26.6, 4, "57% Cl 3p, 28% Mo 4d"], [14.3, 24.5, 2, "66% Cl 3p, 32% Mo 4d"], [14.6, 29.0, 2, "67% Cl 3p, 23% Mo 4d"], [14.9, 32.6, 2, "57% Cl 3p, 35% Mo 4d"], [15.7, 21.7, 2, "40% S 3p, 20% Cl 3p"], [23.2, 13.9, 2, "70% S 3s"], [24.8, 16.3, 6, "94% Cl 3s"], [25.1, 16.3, 2, "85% Cl 3s"], [25.7, 13.8, 2, "75% Cl 3s"], [50.2, 50.6, 6, "98% Mo 4p", "DFT's"], [77.6, 33.5, 2, "97% Mo 4s", "DFT's"]], "BEB_cross_section_Å²": {"12 eV": 0.798, "15 eV": 4.41, "20 eV": 11.2, "30 eV": 19.6, "50 eV": 25.9, "70 eV": 26.7, "100 eV": 25.4, "200 eV": 19.5, "500 eV": 11.1, "1000 eV": 6.66}, "its_peak": {"eV": 67, "Å²": 26.7}, "BEB_rate_coefficient_for_Maxwellian_electrons_m³_per_s": {"kT = 2 eV": 6.2e-16, "kT = 3 eV": 5.6e-15, "kT = 5 eV": 3.8e-14, "kT = 10 eV": 2e-13}, "agreement": "Its first level, at 10.38 eV, is 2% above ωB97M-V's vertical ionisation energy. Its peak is 20% above that on Hartree–Fock's levels, and its rate at kT = 3 eV is 58% above theirs."}, "in_ωB97M-V": {"dipole_moment_D": 2.1, "mean_polarisability_Å³": 22.8}, "atoms_in_ωB97X-D3(BJ)_Å": "Mo 0.000 0.000 0.000; Cl -1.097 0.681 -1.856; Cl 1.505 -1.401 -1.013; Cl 1.504 1.640 -0.561; Cl -1.899 0.601 1.102; Cl 0.979 0.108 2.034; S -0.872 -2.132 0.150; H -2.029 -1.916 0.797", "run_times": ["ωB97X-D3(BJ) relaxations of a neutral species, with its vibrations, and its single points in four functionals and with spin–orbit coupling, and its ions at that structure, its Hartree–Fock orbitals and its dipole in small fields, in PySCF (8 atoms): 1,511 s on 8 vCPUs (AMD EPYC).", "ωB97X-D3(BJ) single points of a neutral and its cation, with the neutral's Hartree–Fock orbitals and G0W0 levels, in PySCF (8 atoms): 226 s on 8 vCPUs (Intel Xeon)."]}